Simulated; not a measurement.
{"what": "The passage of one Ni atom through monolayer 1H-WSe₂ with no defect.", "series": ["Metals through monolayer 1H-WSe₂ with no defect (the metal changes)", "Ni through monolayer 1H-WSe₂ with no defect, under biaxial tension (the strain changes)", "Ni through openings in monolayer 1H-WSe₂ (the opening changes)", "Ni through sheets with no defect (the sheet changes)"], "method": "Plane-wave PAW DFT in our DFT code, with a smooth cutoff about 480 eV, Gaussian smearing of 0.01 eV, a dipole correction and a search for lower electronic states at each minimum and top. Structures, and every value that names no other method, are from r²SCAN+rVV10 on Γ alone, at its own lattice constant. The values of HSE06+rVV10, rev-vdW-DF2, RPBE are single points at those structures, and not their own minima or saddles. HSE06's rVV10 has our DFT code's own fitted damping. RPBE has no dispersion. Each value under energies includes the change that r²SCAN+rVV10 gave on a Γ-centred 3×3 k-mesh. The periodic cell is neutral, with one guest, and the sheet free-standing, with no substrate, metal film or field. Energies are static, with no zero-point or thermal terms, and with collinear spin and no spin–orbit coupling.", "search": "The learned potential PET-MAD-S 1.6 proposed the structures: it dropped the atom on up to ten spots of each face (or of one, where they're alike) and put it at 16 random places in the sheet, all within 2.5 Å of the cell's middle, and relaxed 8 ways through, of which 2 had their minima relaxed in DFT. The minima and tops given here were then relaxed in r²SCAN+rVV10, with every atom free and the cell fixed, the tops by a climbing elastic band. The atom was also dropped on any of the usual sites that those lacked in r²SCAN+rVV10 itself. The path is the lowest over all those hops, which may be joined through copies by symmetry. Hops that looked far lower than the highest weren't climbed. No path was tried on which the atom stays behind in place of one of the sheet's, so a lower route may exist. The landings and the path were chosen on the coarser k-mesh. In choosing the deepest minimum, one more within 0.15 eV of the lowest was also compared on the finer one.", "lab_check": "The barriers are unchecked, as we found no measured one for a metal's passage through a known opening. Against related measurements, mostly on supported sheets or bulk crystals, r²SCAN+rVV10 missed two of our marks. Taking a top under the free atom's energy plus 0.3 eV as passable, it gave 4 of 5 reported outcomes (3 of them inferred with DFT's help), but not the only one that was blocked, Au at bilayer silica. For K on graphene it gave a binding 46% (0.46 eV) stronger, and a height just over 7% lower, than those on graphite, against marks of 25% and 7%. It met our marks on 6 bond lengths in graphene's holes (1.2% off on average; 4 are EXAFS fits of N-doped carbon powders) and on adatoms' sites and magnetism (5 of 6 right, but not Co's site).", "known_errors": "The search can miss a lower path or minimum. A second one, with other random starts and twice the effort, moved 5 of 58 random cases' barriers by over 0.1 eV: one down by 0.4 eV (53%), and four up by 8 to 14%. Another learned potential led DFT to a barrier over 0.1 eV lower in 2 of 27 (by 4 to 5%), and to such a deeper minimum in 1 of 28 (by 7% of its binding). Cells about twice as large moved 10 barriers by 0.05 eV on average (1.5% of their mean, but 45% of the smallest), and their binding energies by up to 7%, though the cases that depend most on the k-mesh weren't among them. In 4 cases VASP, on the same structures, differed by up to 0.02 eV in the barrier (at most 8%) and up to 0.13 eV in the binding energy (29% of that one).", "definitions": "A minimum counts if the guest has pulled none of the sheet's atoms from its place, or else only where no other was found. A landing is the lowest such one that an atom dropped from that side relaxed into, which can lie within the sheet, or at which the proposed paths stopped at over 2.2 Å from the middle on that side, if the way from there has the same top. A barrier is the path's top over that landing, so it leaves out the energy to get away again afterwards. The binding energy is the free atom's and the empty sheet's, less that of the deepest minimum that counts, which needn't lie on the path. A height is over the sheet's middle plane, as that lies about the atom. The solid metal is fcc Ni.", "empty_sheet": {"cell": "W27Se54", "unstrained_lattice_constant_A": 3.299, "faces_are_alike": true, "widest_straight_channel_radius_to_the_nuclei_A": 1.9, "cell_moment_muB": {"r²SCAN+rVV10": 0.0, "HSE06+rVV10": 0.0, "rev-vdW-DF2": 0.0, "RPBE": 0.0}, "highest_filled_and_lowest_empty_level_from_the_upper_vacuum_eV": {"r²SCAN+rVV10": [-5.34, -3.64], "HSE06+rVV10": [-5.56, -3.5]}}, "free_atom_moment_muB": {"r²SCAN+rVV10": 2.0, "HSE06+rVV10": 2.0, "rev-vdW-DF2": 2.0, "RPBE": 2.0}, "energies": {"barrier_from_above_eV": {"r²SCAN+rVV10": 1.43, "HSE06+rVV10": 1.49, "rev-vdW-DF2": 1.48, "RPBE": 1.76}, "binding_energy_eV": {"r²SCAN+rVV10": 2.6, "HSE06+rVV10": 1.78, "rev-vdW-DF2": 2.78, "RPBE": 2.01}, "top_over_the_free_atom_eV": {"r²SCAN+rVV10": -1.16, "HSE06+rVV10": -0.29, "rev-vdW-DF2": -1.29, "RPBE": -0.25}, "deepest_minimum_over_the_solid_metal_eV": {"r²SCAN+rVV10": 2.25}, "top_over_the_solid_metal_eV": {"r²SCAN+rVV10": 3.68}}, "agreement": {"barrier_from_above": "The 4 functionals span 0.33 eV (23% of r²SCAN+rVV10's value), and agree on the sign.", "binding_energy": "The 4 functionals span 1.00 eV (38% of r²SCAN+rVV10's value), and agree on the sign.", "top_over_the_free_atom": "The 4 functionals span 1.04 eV (90% of r²SCAN+rVV10's value), and agree on the sign."}, "rates": {"about": "log₁₀ of the passages a second of an atom at the upper landing, by Arrhenius's law with an assumed, and not calculated, attempt frequency of 10¹³ per second. It leaves out getting away on the far side, and the atom's leaving by easier ways.", "at_100_C": {"r²SCAN+rVV10": -6.3, "HSE06+rVV10": -7.1, "rev-vdW-DF2": -7.0, "RPBE": -10.8, "spread_in_decades": 4.5}, "at_400_C": {"r²SCAN+rVV10": 2.3, "HSE06+rVV10": 1.8, "rev-vdW-DF2": 1.9, "RPBE": -0.2, "spread_in_decades": 2.5}}, "landing_from_above": {"height_A": 2.56, "nearest_neighbours_A": {"Se": [2.21, 2.21, 2.21], "W": [2.56]}, "guest_hirshfeld_moment_muB": 0.0, "guest_bader_charge_e": 0.22, "largest_move_of_a_sheet_atom_A": 0.14, "cell_moment_muB": {"r²SCAN+rVV10": 0.0, "HSE06+rVV10": 0.0, "rev-vdW-DF2": 0.0, "RPBE": 0.0}, "highest_filled_and_lowest_empty_level_from_the_upper_vacuum_eV": {"r²SCAN+rVV10": [-5.13, -3.55], "HSE06+rVV10": [-5.48, -3.42]}}, "top_of_the_path": {"height_A": -0.0, "nearest_neighbours_A": {"W": [2.25, 2.25, 2.25], "Se": [2.52, 2.52, 2.52, 2.52, 2.52, 2.52]}, "guest_hirshfeld_moment_muB": 0.0, "guest_bader_charge_e": -0.03, "largest_move_of_a_sheet_atom_A": 0.35, "cell_moment_muB": {"r²SCAN+rVV10": 0.0, "HSE06+rVV10": 0.0, "rev-vdW-DF2": 0.0, "RPBE": 0.0}, "highest_filled_and_lowest_empty_level_from_the_upper_vacuum_eV": {"r²SCAN+rVV10": [-4.71, -3.94], "HSE06+rVV10": [-4.97, -3.79]}, "energy_of_bending_the_sheet_alone_eV": 2.38}, "path": {"about": "From above to below, in r²SCAN+rVV10, without the finer mesh. Energies count from the landing from above, and the images' include the smearing's entropy.", "steps": [{"minimum_eV": 0.0, "height_A": 2.56, "nearest_neighbours_A": {"Se": [2.21, 2.21, 2.21], "W": [2.56]}}, {"hop": "climbed", "top_eV": 1.06, "images_height_A": [2.56, 2.67, 2.7, 2.48, 1.99, 1.35, 0.91], "images_eV": [0.0, 0.56, 1.06, 0.76, 0.47, 0.36, 0.13], "images_cell_moment_muB": [0, 0, 0, 0, 0, 0, 0]}, {"minimum_eV": 0.13, "height_A": 0.91, "nearest_neighbours_A": {"Se": [2.26, 2.26, 2.26], "W": [2.31, 2.31, 2.31]}}, {"hop": "climbed", "top_eV": 1.47, "images_height_A": [0.91, 0.69, -0.0, -0.68, -0.91], "images_eV": [0.13, 0.32, 1.47, 0.33, 0.13], "images_cell_moment_muB": [0, 0, 0, 0, 0]}, {"minimum_eV": 0.13, "height_A": -0.91, "nearest_neighbours_A": {"Se": [2.26, 2.26, 2.26], "W": [2.31, 2.31, 2.31]}}, {"hop": "a copy of another by symmetry", "top_eV": 1.06, "images_height_A": [-0.91, -1.35, -1.99, -2.48, -2.7, -2.67, -2.56], "images_eV": [0.13, 0.36, 0.47, 0.76, 1.06, 0.56, 0.0], "images_cell_moment_muB": [0, 0, 0, 0, 0, 0, 0]}, {"minimum_eV": 0.0, "height_A": -2.56, "nearest_neighbours_A": {"Se": [2.21, 2.21, 2.21], "W": [2.56]}}]}, "structures": {"about": "Cartesian positions in Å, from r²SCAN+rVV10, of the guest and of 24 of the sheet's atoms about its way.", "cell": [[14.846, 8.572, 0.0], [-14.846, 8.572, 0.0], [0.0, 0.0, 17.0]], "empty": ["W 4.95 -0.95 0.00", "W 3.30 1.90 0.00", "W 0.00 1.90 0.00", "Se 1.65 0.95 1.67", "Se 1.65 0.95 -1.67", "W -1.65 4.76 0.00", "Se 0.00 3.81 1.67", "Se 0.00 3.81 -1.67", "W 1.65 4.76 0.00", "W 0.00 -3.81 0.00", "Se 1.65 -4.76 1.67", "Se 1.65 -4.76 -1.67", "W -1.65 -0.95 0.00", "Se 0.00 -1.90 1.67", "Se 0.00 -1.90 -1.67", "W 3.30 -3.81 0.00", "W 1.65 -0.95 0.00", "Se 3.30 -1.90 1.67", "Se 3.30 -1.90 -1.67", "Se -3.30 -1.90 1.67", "Se -3.30 -1.90 -1.67", "W -3.30 1.90 0.00", "Se -1.65 0.95 1.67", "Se -1.65 0.95 -1.67"], "landing_from_above": ["Ni 1.65 -0.95 2.62", "W 4.96 -0.94 0.02", "W 3.32 1.91 0.02", "W -0.02 1.91 0.02", "Se 1.65 1.07 1.74", "Se 1.65 0.93 -1.62", "W -1.65 4.77 -0.01", "Se -0.01 3.83 1.66", "Se 0.00 3.80 -1.67", "W 1.65 4.76 0.00", "W 0.00 -3.83 0.02", "Se 1.65 -4.78 1.68", "Se 1.65 -4.76 -1.66", "W -1.66 -0.94 0.02", "Se -0.10 -1.96 1.74", "Se 0.02 -1.90 -1.62", "W 3.30 -3.83 0.02", "W 1.65 -0.95 0.06", "Se 3.40 -1.96 1.74", "Se 3.28 -1.90 -1.62", "Se -3.33 -1.91 1.66", "Se -3.29 -1.90 -1.67", "W -3.30 1.91 0.00", "Se -1.66 0.96 1.68", "Se -1.65 0.95 -1.66"], "top_of_the_path": ["Ni 0.00 0.00 0.00", "W 4.99 -1.00 0.00", "W 3.34 1.93 0.00", "W 0.00 2.25 0.00", "Se 1.67 0.97 1.62", "Se 1.67 0.97 -1.62", "W -1.63 4.82 0.00", "Se 0.00 3.98 1.76", "Se 0.00 3.98 -1.76", "W 1.63 4.82 0.00", "W 0.00 -3.86 0.00", "Se 1.67 -4.76 1.67", "Se 1.67 -4.76 -1.67", "W -1.95 -1.13 0.00", "Se 0.00 -1.93 1.62", "Se 0.00 -1.93 -1.62", "W 3.36 -3.82 0.00", "W 1.95 -1.13 0.00", "Se 3.44 -1.99 1.76", "Se 3.44 -1.99 -1.76", "Se -3.44 -1.99 1.76", "Se -3.45 -1.99 -1.76", "W -3.34 1.93 0.00", "Se -1.67 0.97 1.62", "Se -1.67 0.97 -1.62"]}, "run_times": ["relaxation with r²SCAN+rVV10 in our DFT code (3 atoms): 8 s on 8 vCPUs (AMD EPYC).", "starting structures, relaxed by the learned potential PET-MAD-S 1.6 (81 atoms): 38 s on 4 vCPUs (AMD EPYC).", "r²SCAN+rVV10 relaxations in our DFT code, with searches for lower electronic states, 9 runs (81 to 82 atoms): 138 to 1,385 s each on 16 vCPUs (AMD EPYC).", "a search for resting places and paths, by the learned potential PET-MAD-S 1.6 (82 atoms): 635 s on 8 vCPUs (AMD EPYC).", "r²SCAN+rVV10 climbing elastic band in our DFT code, with a search for lower electronic states at its top, 4 runs (82 atoms): 337 to 385 s each on 16 vCPUs (AMD EPYC).", "single points in our DFT code, with searches for lower electronic states, by r²SCAN+rVV10, rev-vdW-DF2, RPBE, 5 runs (1 to 82 atoms): 107 to 1,297 s each on 16 vCPUs (AMD EPYC, Intel Xeon 6975P-C).", "HSE06+rVV10 single point in our DFT code, started from r²SCAN+rVV10's, with searches for lower electronic states, 4 runs (1 to 82 atoms): 30 to 52 s each on one H200.", "single points in our DFT code, with searches for lower electronic states, by r²SCAN+rVV10 (81 atoms): 611 s on 16 vCPUs (AMD EPYC).", "r²SCAN+rVV10 relaxation of the solid metal in our DFT code (1 atoms): 8 s on 8 vCPUs (AMD EPYC)."]}